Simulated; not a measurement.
{"formula": "Li3PaSe4", "space_group": "P2/c", "property": "effective masses", "method": {"name": "r²SCAN without spin–orbit coupling or phonons, as the bare bands' conductivity masses, averaged over each edge's carriers at 300 K", "program": "The DFT code and BoltzTraP2 26.3.1"}, "notes": ["A carrier's mass is the harmonic mean over directions.", "The distance to the next band is the least at one k-point, among the states within 0.1 eV of the edge.", "A density-of-states mass gives the effective density of states at 300 K, and can lie under the conductivity mass where a band isn't parabolic.", "Values are capped at 50 mₑ. A heavier mass is only rough, and the interpolation's noise can make it far too light.", "In reality an actinide's 5f bands are much changed by spin–orbit coupling and by correlation, which are left out, so the figures for any edge that is made of them are only a rough guide.", "Coordinates of k are in the reciprocal axes of the conventional cell.", "The remaining notes are on the crystal's structure and ground state.", "Few compounds of Pa have been made, so a missing competing phase is likelier than usual.", "The gap in r²SCAN is typically 20 to 30% too narrow, by our tests.", "With spin–orbit coupling a gap in r²SCAN is usually too narrow, so it needn't be nearer the real one than the gap without."], "caution": "Some of these results are doubtful; see the notes after them.", "values": {"electron_mass_mₑ": 23, "electron_masses_by_direction_mₑ": {"at 8° from c": 15, "at 8° from the normal to the bc plane": 22, "along b": "over 50"}, "electron_density_of_states_mass_mₑ": 17, "effective_density_of_conduction_states_at_300_K_per_cm3": 1.7e+21, "conduction_bottom_at": "zone-boundary point k = (0.5, 0.5, 0)", "distance_to_the_next_conduction_band_eV": 0.0, "hole_mass_mₑ": 1.1, "hole_masses_by_direction_mₑ": {"along [101]": 0.75, "along b": 0.8, "at 2° from [10−1]": 15}, "hole_density_of_states_mass_mₑ": 3.1, "effective_density_of_valence_states_at_300_K_per_cm3": 1.4e+20, "valence_top_at": "near k = (0.43, 0, −0.49)", "distance_to_the_next_valence_band_eV": 0.0}, "structure": {"cell": {"a": 6.823, "b": 7.975, "c": 6.961, "beta": 110.09}, "sites": [["Li", "2e", 0, 0.1043, 0.25], ["Li", "2e", 0, 0.6425, 0.25], ["Li", "2f", 0.5, 0.8845, 0.25], ["Pa", "2f", 0.5, 0.3545, 0.25], ["Se", "4g", 0.2454, 0.1246, 0.0071], ["Se", "4g", 0.2581, 0.3856, 0.4997]], "relaxed_in": "r²SCAN", "starting_structure": "a calculated one from the Alexandria database"}, "ground_state": {"method": "r²SCAN", "program": "dft", "energy_above_hull_meV_per_atom": 0, "magnetic_order": "none"}, "notes_on_the_results": {"notes": ["Electrons, whose edge lies at the zone-boundary point k = (0.5, 0.5, 0): 14.9 mₑ at 8° from c, 21.6 at 8° from the normal to the bc plane and 55 along b, with a harmonic mean of 22.8. Their density-of-states mass, with all bands and valleys, is 16.8 mₑ. At the edge's own wavevector, the next band lies 0.07 eV higher. Among the states within 0.1 eV of the edge, that vertical distance falls to zero.", "HSE06 puts the conduction bottom near k = (0.25, 0, −0.25), so the electrons' masses may differ from these."], "on_the_method": {"known_error": "We have no test on bands as narrow as its electrons', whose masses depend strongly on the functional, and whose real carriers often hop as small polarons."}}, "run_times": {"this_property": ["r²SCAN single point with band energies, 6 runs (16 atoms, 36 k-points): from 5 s (bands at 52 k-points) to 40 s (bands at 320 k-points) on 16 vCPUs, summing to 1.8 min.", "r²SCAN single point with band energies (16 atoms, 36 k-points, bands at 1 k-point): 12 s on 4 vCPUs (AMD EPYC).", "BoltzTraP2, band interpolation and Boltzmann transport (16 atoms, 14 bands, 818 irreducible k-points): 27 s on 4 vCPUs (AMD EPYC).", "Together these used 31 vCPU-minutes."]}}